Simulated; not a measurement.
{"formula": "KCd2IO6", "space_group": "R3", "property": "orbital make-up of the electronic states", "method": {"name": "r²SCAN, with Löwdin's projections of the states", "program": "our DFT code", "known_error": "In our tests on 61 crystals, our DFT code and VASP agreed within 0.05 eV on a centre and 1 point on a share nine times in ten, but another choice of orbitals often changes a share by 10 to 60% of itself, and typically moves a centre by 0.1 eV, or by 0.3 for an early metal's d and 0.7 for a metal's p."}, "notes": ["Our DFT code projects the states on free atoms' orbitals, made orthogonal by Löwdin's method, and our own script averages over energy, so counts and shares are approximate.", "A shell's centre is the mean energy of the middle 80% of its filled states, over all its element's atoms, and its marks are the means around their 10% and 90% points. Its count includes its share of the bonds, so a formally empty shell has one too.", "What a shell has below the lowest energy that is counted, as in the 2s bands of N, O and F, is left out, so its count can be short.", "In our tests against measurement (in arXiv:1505.05245 and arXiv:2007.11150), r²SCAN put the d states of Zn and Cd 1.6 to 3.2 eV too high.", "Energies are from the valence-band top, and states are counted down to −12 eV, or −17 for K 3p and Cd 4d. A shell may have gaps between its marks, so its centre is a mean and needn't be a level. Weight in a distant band can pull a mark far out, and the centre too.", "The shares of the highest filled and the lowest empty state are means over any states that are degenerate with them. Those within 0.3 eV can differ, since a flatter band nearby can outweigh that state.", "These states are calculated without spin–orbit coupling, which would split I 5p.", "The remaining notes are on the crystal's structure and ground state.", "The gap of an oxide of Zn, Cd, In or tetravalent Sn in r²SCAN is often half the real one."], "caution": "Some of these results are doubtful; see the notes after them.", "structure": {"cell": {"a": 5.718, "c": 15.212}, "sites": [["K", "3a", 0, 0, 0], ["Cd", "3a", 0, 0, 0.2117], ["Cd", "3a", 0, 0, 0.7271], ["I", "3a", 0, 0, 0.5198], ["O", "9b", 0.0555, 0.3866, 0.1188], ["O", "9b", 0.0903, 0.6962, 0.2637]], "relaxed_in": "r²SCAN", "starting_structure": "a calculated one from the Alexandria database"}, "values": {"filled_shells": {"K 3p": {"electrons_per_atom": 6.0, "centre_eV": -11.11, "lower_mark_eV": -11.4, "upper_mark_eV": -10.5}, "Cd 4d": {"electrons_per_atom": 9.9, "centre_eV": -6.4, "lower_mark_eV": -7.1, "upper_mark_eV": -4.8}, "I 5p": {"electrons_per_atom": 1.4, "centre_eV": -5.79, "lower_mark_eV": -7.2, "upper_mark_eV": -4.5}, "O 2p": {"electrons_per_atom": 5.1, "centre_eV": -2.18, "lower_mark_eV": -6.0, "upper_mark_eV": -0.2}}, "shares_within_0.3_eV_of_the_valence_band_top_percent": {"O 2p": 93, "Cd 4d": 5, "the rest": 2}, "shares_within_0.3_eV_of_the_conduction_band_bottom_percent": {"O 2p": 24, "I 5p": 1, "the rest": 75}, "shares_of_the_highest_filled_state_percent": {"O 2p": 93, "Cd 4d": 6, "the rest": 1}, "shares_of_the_lowest_empty_state_percent": {"O 2p": 20, "I 5p": 1, "the rest": 79}}, "ground_state": {"method": "r²SCAN", "program": "our DFT code", "energy_above_hull_meV_per_atom": 0, "magnetic_order": "none"}, "notes_on_the_results": {"notes": ["The highest energy at which K 3p holds most of the states is −11.00 eV, and the next band begins 0.15 eV above that.", "The rest of the states lies in shells that aren't named, such as most elements' outer s, or in no orbital, as between the atoms. At the conduction-band bottom it is so large that the named shells are a poor description. Most metals' empty p shells aren't projected on, so their neighbours' counts and shares take in part of that weight."]}, "run_times": {"this_property": ["Our DFT code, r²SCAN single point with density of states (10 atoms, 6×6×6 k-mesh, 12×12×12 k-mesh for the density of states): 24 s on 16 vCPUs (AMD EPYC)."]}}